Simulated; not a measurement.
{"formula": "Li2NiMn(PO4)2", "space_group": "P2_1/m", "property": "band gap", "method": {"name": "HSE06, without phonons or spin–orbit coupling", "program": "dft", "known_error": "In our tests on 44 magnetic insulators of 3d metals, HSE06 missed the measured gap, mostly an edge of absorption, by 0.7 eV on average, and was usually too wide."}, "notes": ["Excitations within a partly filled d shell can absorb light far below this gap.", "Coordinates of k are in the reciprocal axes of the conventional cell.", "The remaining notes are on the crystal's structure and ground state.", "r²SCAN+U can choose the wrong magnetic order, or give one to a crystal that really has none."], "values": {"band_gap_eV": 4.31, "gap_type": "indirect", "valence_top_at": "zone-boundary point k = (0.5, 0, 0)", "conduction_bottom_at": "zone-boundary point k = (0.5, 0.5, 0)", "least_direct_gap_eV": 4.35, "least_direct_gap_at": "zone-boundary point k = (0.5, 0.5, 0)", "sizes_of_the_largest_moments_within_atomic_spheres_μB": {"Mn": 4.24, "Ni": 1.74}}, "structure": {"cell": {"a": 4.706, "b": 5.978, "c": 10.249, "beta": 89.97}, "sites": [["Li", "2a", 0, 0, 0], ["Li", "2d", 0.5, 0, 0.5], ["Ni", "2e", 0.022, 0.25, 0.7201], ["Mn", "2e", 0.4783, 0.25, 0.2238], ["P", "2e", 0.5924, 0.25, 0.9018], ["P", "2e", 0.9177, 0.25, 0.4132], ["O", "2e", 0.2407, 0.25, 0.4103], ["O", "2e", 0.2684, 0.25, 0.8949], ["O", "2e", 0.7066, 0.25, 0.0426], ["O", "2e", 0.7911, 0.25, 0.5523], ["O", "4f", 0.2158, 0.5442, 0.658], ["O", "4f", 0.2663, 0.5465, 0.1673]], "relaxed_in": "r²SCAN+U (U = 2.4 eV on Ni and 1.7 eV on Mn)", "starting_structure": "a calculated one from the Materials Project"}, "ground_state": {"method": "r²SCAN+U", "program": "dft", "energy_above_hull_meV_per_atom": 4, "band_gap_eV": 3.11, "magnetic_order": "antiferromagnetic"}, "run_times": {"this_property": ["HSE06 single point with band energies (28 atoms, 16 k-points, bands at 6 k-points, spin-polarised): 45 s on 16 vCPUs (AMD EPYC 9R45)."]}}